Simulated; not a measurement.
{"formula": "GaBi", "space_group": "P4/nmm", "property": "relaxed structure and formation energy", "method": {"name": "r²SCAN+rVV10", "program": "our DFT code", "known_error": "On layered crystals in our tests, it missed measured formation enthalpies by 0.08 eV per atom and volumes by 1.9% on average. Its competing phases and elements may have used one too. Put on one zero, their energies agreed within 0.13 meV per atom in nine of ten, but about one magnetic run in fifty ended in another state."}, "notes": ["The values with spin–orbit coupling rest on a further run, with no atom moved. All the others leave it out. In our tests on six compounds, our DFT code and VASP differed by 0.01 eV per atom on average in the coupling's effect on the formation energy.", "The hull is built from a list of measured and predicted phases of these elements, in the same method. Most of those were relaxed by a learned potential and then loosely by DFT, which in a few left the potential's cell as it was.", "Without spin–orbit coupling, which lowers free atoms of Tl, Pb, Bi and Po, the cohesive energy is too high.", "The states at the Fermi level are averaged over about 0.1 eV.", "The formation energy is relative to α-Ga and rhombohedral Bi."], "values": {"formation_energy_eV_per_atom": 0.077, "energy_above_hull_meV_per_atom": 77, "cohesive_energy_eV_per_atom": 2.71, "band_gap_eV": 0.0, "states_at_fermi_level_per_eV_per_atom": 0.31, "unenhanced_sommerfeld_coefficient_mJ_per_K2_per_mol_of_atoms": 0.73, "density_g_per_cm3": 8.37, "volume_Å3_per_atom": 27.66, "magnetic_order": "none", "formation_energy_with_spin_orbit_eV_per_atom": 0.089, "band_gap_with_spin_orbit_eV": 0.0, "states_at_fermi_level_with_spin_orbit_per_eV_per_atom": 0.21, "dimensions_of_bonding": 2, "is_polar": false, "nearest_neighbours_Å": {"Ga–Bi": 2.87}, "neighbours": {"Ga": "4 Bi at 2.87 Å and 4 Ga at 3.11 Å", "Bi": "4 Ga at 2.87 Å"}, "shortest_distances_of_other_pairs_Å": {"Bi–Bi": 3.72}, "lowest_mixture_of_other_formulas": [{"formula": "Bi", "share_of_atoms": 0.5}, {"formula": "Ga", "share_of_atoms": 0.5}], "energy_above_that_mixture_meV_per_atom": 77}, "structure": {"origin_choice": 2, "cell": {"a": 4.405, "c": 5.702}, "sites": [["Ga", "2a", 0.75, 0.25, 0], ["Bi", "2c", 0.25, 0.25, 0.3224]], "relaxed_in": "r²SCAN+rVV10", "before_relaxation": {"source": "a calculated one from the Alexandria database", "space_group": "P4/nmm", "origin_choice": 2, "cell": {"a": 4.546, "c": 5.416}, "sites": [["Ga", "2a", 0.75, 0.25, 0], ["Bi", "2c", 0.25, 0.25, 0.3507]]}}, "notes_on_the_results": {"notes": ["DFT reaches this structure both by itself and after a learned potential has taken the relaxation's first steps. No distortion of lower symmetry was looked for, except any that an order of spins or orbitals brings, so the crystal may be unstable against one.", "The strongest bonds, judged by their lengths, form layers, and the shortest contact between those is Bi–Bi at 3.72 Å.", "Another structure of this formula, one from the Materials Project in space group F-43m, lies 73 meV per atom below the crystal. That structure has a formation energy of 0.004 eV per atom and 31.5 Å³ per atom, and is listed with 2 atoms in its primitive cell. On its own mesh of k-points, that structure's gap is zero in r²SCAN+rVV10.", "No moments survive from a start with parallel spins."]}, "run_times": {"relaxation_and_ground_state": ["The learned potential PET-MAD, first guess at the structure, which DFT may not use (4 atoms): 14 s on 4 vCPUs (AMD EPYC).", "Our DFT code, r²SCAN+rVV10 single point, 4 runs (4 atoms): from 5 s (294 k-points, light settings) to 10 s (5×5×5 k-mesh, spin-polarised) on 4 vCPUs (AMD EPYC), summing to 29 s.", "Our DFT code, r²SCAN+rVV10 relaxation, 4 runs (4 atoms): from 8 s (150 k-points, 6 steps) to 23 s (360 k-points, 6 steps) on 4 vCPUs (AMD EPYC), summing to 60 s.", "Our DFT code, r²SCAN+rVV10 relaxation (4 atoms, 1,936 k-points, 6 steps): 12 s on 16 vCPUs (AMD EPYC).", "Our DFT code, r²SCAN+rVV10 single point with band energies (4 atoms, 392 k-points, bands at 207 k-points): 17 s on 4 vCPUs (AMD EPYC).", "Our DFT code, r²SCAN+rVV10 single point with density of states (4 atoms, 1,372 k-points): 15 s on 4 vCPUs (AMD EPYC).", "Our DFT code, r²SCAN+rVV10+SOC single point with density of states (4 atoms, 1,372 k-points): 15 s on 16 vCPUs (AMD EPYC).", "Together these used 16 vCPU-minutes."]}}